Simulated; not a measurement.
{"formula": "AgNi2S4", "space_group": "Fd-3m", "property": "magnetic ordering temperature, exchange couplings and magnons", "method": {"name": "r²SCAN linear response, with a classical Monte Carlo", "program": "The DFT code and UppASD 6.0.2"}, "notes": ["The spins are turned slightly, with all the electrons free to relax, and the energy is mapped on E = −Σ J e·e over pairs of unit vectors, so a positive J favours parallel spins.", "The Curie–Weiss temperature is much rougher than an ordering temperature, and can have the wrong sign where couplings compete.", "A coupling's neighbours are the number of such pairs that an atom of its first site has, on average.", "The remaining notes are on the crystal's structure and ground state.", "Without a U, r²SCAN can turn an insulating sulfide or selenide with moments into a metal, as r²SCAN did GaV₄S₈ in our tests, though most such metals had no gap in HSE06 either.", "r²SCAN can give a metal moments that are too large, or that the real one lacks, and can choose the wrong order."], "caution": "Some of these results are doubtful; see the notes after them.", "structure": {"origin_choice": 2, "cell": {"a": 9.837}, "sites": [["Ag", "8a", 0.125, 0.125, 0.125], ["Ni", "16d", 0.5, 0.5, 0.5], ["S", "32e", 0.2673, 0.2673, 0.2673]], "relaxed_in": "r²SCAN", "starting_structure": "a calculated one from the Alexandria database"}, "values": {"curie_temperature_K": 211, "mean_field_temperature_K": 243, "curie_weiss_temperature_K": 243, "model_keeps_the_order": true, "magnon_bandwidth_meV": 340, "mean_spins_with_what_they_induce_μB": {"Ni": 0.5}, "chief_couplings": [{"pair": "Ni–Ni", "distance_Å": 3.48, "neighbours": 6, "J_meV": 0.88}, {"pair": "Ni–Ni", "distance_Å": 6.02, "neighbours": 12, "J_meV": -0.18}, {"pair": "Ni–Ni", "distance_Å": 6.96, "neighbours": 6, "J_meV": 5.62}, {"pair": "Ni–Ni", "distance_Å": 6.96, "neighbours": 6, "J_meV": 2.78}, {"pair": "Ni–Ni", "distance_Å": 7.78, "neighbours": 12, "J_meV": 1.14}, {"pair": "Ni–Ni", "distance_Å": 9.2, "neighbours": 24, "J_meV": 0.08}, {"pair": "Ni–Ni", "distance_Å": 12.05, "neighbours": 6, "J_meV": -0.32}, {"pair": "Ni–Ni", "distance_Å": 12.05, "neighbours": 18, "J_meV": -0.13}]}, "ground_state": {"method": "r²SCAN", "program": "dft", "energy_above_hull_meV_per_atom": 58, "magnetic_order": "ferromagnetic"}, "notes_on_the_results": {"notes": ["In this calculation it is a metal.", "All of one atom's couplings add up to: Ni +62.9 meV. The model fades them out between 12 and 24 Å, and each sum is of the faded ones, though the chief couplings are given whole.", "In the model this order is stable against every small turn, so no spiral, canting or other order lies lower.", "Moments this small change their size as they turn, which the model leaves out, so the temperatures may be wrong by a factor of two or more.", "The magnons are from linear spin-wave theory without anisotropy, and the stiffness D of ħω = Dq² is 1620 meV Å². That is an exchange stiffness A of 5.5 pJ/m. But the long waves depend too much on distant couplings for that to be given as a value. The higher magnons would be broadened by the electrons' spin flips. The model holds these small moments at a fixed size, so its magnons may be far off.", "The response is on a k-mesh of 343 points, with a smearing of 0.1 eV.", "A metal's distant couplings converge slowly. In our test on 142 metals of up to 16 atoms, by the force theorem, a k-mesh 1.5 times as fine, with the couplings faded out by 36 Å, changed the mean-field temperature by a median 1%. It changed those stiffnesses and magnon speeds that we would give as values by a median 3%, and one in ten by over 14%, and it reversed the order's stability against small turns in 9 of the metals.", "The remaining notes are on the crystal's structure and ground state.", "The Ni ions lie on a symmetry axis and, by a rough count from the net moment, may have their d level partly filled, and no run started from a Jahn–Teller distortion that alternates from ion to ion. So r²SCAN could have missed a gap that needs such a distortion, or an order of the orbitals or charges."]}, "run_times": {"this_property": ["r²SCAN single point (14 atoms, 4×4×4 k-mesh, spin-polarised, light settings): 11 s on 4 vCPUs (Intel Xeon).", "r²SCAN single point with exchange couplings (14 atoms, 7×7×7 k-mesh, spin-polarised): 6.6 min on 8 vCPUs (Intel Xeon).", "UppASD, classical Heisenberg Monte Carlo temperature scan with the model's ground state and spin waves (4 spins and 1,948 couplings per cell, supercells of some thousands of spins): 6.6 min on 2 vCPUs (Intel Xeon).", "Together these used 67 vCPU-minutes."]}}